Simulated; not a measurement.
{"formula": "Ca2B2O5", "space_group": "P-1", "property": "electric field gradients and quadrupole couplings", "method": {"name": "r²SCAN", "program": "dft", "known_error": "In our tests on 74 crystals, 83 quadrupole couplings of various elements lay typically 10% from the measured ones, and within 25% four times in five, though small ones can be far off."}, "notes": ["The gradients are for atoms at rest. Vzz is the tensor's principal value of largest size. A coupling is the size of eQVzz/h, for the isotope's tabulated quadrupole moment Q (Stone, IAEA, INDC(NDS)-0833, 2021). A site's number counts its element's sites in the structure's order.", "The remaining notes are on the crystal's structure and ground state.", "The gap in r²SCAN is typically 20 to 30% too narrow, by our tests."], "caution": "Some of these results are doubtful; see the notes after them.", "structure": {"cell": {"a": 3.582, "b": 5.232, "c": 6.304, "alpha": 67.78, "beta": 85.99, "gamma": 88.77}, "sites": [["Ca", "2i", 0.2428, 0.747, 0.7437], ["B", "2i", 0.1899, 0.8126, 0.1875], ["O", "1a", 0, 0, 0], ["O", "2i", 0.26, 0.5614, 0.1798], ["O", "2i", 0.2763, 0.9126, 0.3468]], "relaxed_in": "r²SCAN", "starting_structure": "a calculated one from the Alexandria database"}, "values": {"sites": {"Ca": {"Vzz_1e21_V_per_m2": 1.93, "asymmetry": 0.09, "isotope": "43Ca", "quadrupole_coupling_size_MHz": 1.91, "highest_NQR_line_MHz": 0.408}, "B": {"Vzz_1e21_V_per_m2": 2.47, "asymmetry": 0.81, "Vzz_axis": "at 90° to its shortest bond (to O)", "isotope": "11B", "quadrupole_coupling_size_MHz": 2.43, "highest_NQR_line_MHz": 1.34}, "O1": {"Vzz_1e21_V_per_m2": 10.9, "asymmetry": 0.86, "isotope": "17O", "quadrupole_coupling_size_MHz": 6.75, "highest_NQR_line_MHz": 1.83}, "O2": {"Vzz_1e21_V_per_m2": -6.0, "asymmetry": 0.62, "isotope": "17O", "quadrupole_coupling_size_MHz": 3.71, "highest_NQR_line_MHz": 1.05}, "O3": {"Vzz_1e21_V_per_m2": -5.99, "asymmetry": 0.61, "isotope": "17O", "quadrupole_coupling_size_MHz": 3.71, "highest_NQR_line_MHz": 1.05}}}, "ground_state": {"method": "r²SCAN", "program": "dft", "energy_above_hull_meV_per_atom": 30, "magnetic_order": "none"}, "notes_on_the_results": {"notes": ["By Löwdin's projections, B's p orbital along the axis of Vzz holds 0.54 electrons, and the two across it 0.64 each on average. These counts move charge from anions to cations, so they compare only between sites with like neighbours, and to about 0.03 electron. In our tests an imbalance of under 0.2 electron followed the gradient poorly.", "Where the asymmetry is near 1, Vzz's sign and axis say little.", "The remaining notes are on the crystal's structure and ground state.", "The crystal lies 30 meV per atom above another structure of this formula, a measured one (COD 9017592) in space group P2_1/c."]}, "run_times": {"this_property": ["r²SCAN single point with electric field gradients (9 atoms, 378 k-points): 5 s on 16 vCPUs (AMD EPYC).", "r²SCAN single point (9 atoms, 378 k-points): 12 s on 16 vCPUs (Intel Xeon).", "Together these used 4.5 vCPU-minutes."]}}